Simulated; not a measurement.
{"formula": "InTaSe2", "space_group": "P-6m2", "property": "relaxed structure and formation energy", "method": {"name": "r²SCAN", "program": "dft", "known_error": "On compounds other than oxides and halides in our tests, it missed measured formation enthalpies by 0.06 eV per atom and volumes by 1.6% on average. Its competing phases and elements may have used any of our builds. Put on one zero, their energies agreed within 0.13 meV per atom in nine of ten, but about one magnetic run in fifty ended in another state."}, "notes": ["A learned potential took the relaxation's first steps, and DFT finished it. No distortion of lower symmetry was looked for, except any that an order of spins or orbitals brings, so the crystal may be unstable against one.", "The values with spin–orbit coupling rest on a further run, with no atom moved. All the others leave it out.", "The hull is built from a list of measured and predicted phases of these elements, in the same method. Most of those were relaxed by a learned potential and then loosely by DFT, which in a few left the potential's cell as it was.", "In our tests the cohesive energies of 22 transition metals missed by 0.4 eV per atom on average, and a compound carries its elements' errors in proportion.", "The states at the Fermi level are averaged over about 0.1 eV.", "The formation energy is relative to tetragonal In, bcc Ta and trigonal Se.", "The relaxed crystal is itself among the listed phases, one from the Materials Project."], "values": {"formation_energy_eV_per_atom": -0.746, "energy_above_hull_meV_per_atom": 0, "cohesive_energy_eV_per_atom": 4.6, "band_gap_eV": 0.0, "states_at_fermi_level_per_eV_per_atom": 0.39, "unenhanced_sommerfeld_coefficient_mJ_per_K2_per_mol_of_atoms": 0.91, "density_g_per_cm3": 7.89, "volume_Å3_per_atom": 23.87, "magnetic_order": "none", "formation_energy_with_spin_orbit_eV_per_atom": -0.742, "band_gap_with_spin_orbit_eV": 0.0, "states_at_fermi_level_with_spin_orbit_per_eV_per_atom": 0.4, "dimensions_of_bonding": 3, "is_polar": false, "nearest_neighbours_Å": {"Ta–Se": 2.59, "In–Se": 3.01}, "neighbours": {"In": "2 Se at 3.01 Å (180° apart) and 6 In at 3.43 Å", "Ta": "6 Se at 2.59 Å and 6 Ta at 3.43 Å [TaSe₆ trigonal prism]", "Se": "3 Ta at 2.59 Å and 1 In at 3.01 Å"}, "lowest_mixture_of_other_formulas": [{"formula": "InTa2Se4", "space_group": "Imm2", "share_of_atoms": 0.875, "formation_energy_eV_per_atom": -0.837, "structure_is_by_analogy": true}, {"formula": "In", "share_of_atoms": 0.125}], "energy_above_that_mixture_meV_per_atom": -13}, "structure": {"cell": {"a": 3.435, "c": 9.345}, "sites": [["In", "1a", 0, 0, 0], ["Ta", "1d", "1/3", "2/3", 0.5], ["Se", "2g", 0, 0, 0.3225]], "relaxed_in": "r²SCAN", "before_relaxation": {"source": "a calculated one from the Materials Project", "space_group": "P-6m2", "cell": {"a": 3.441, "c": 9.348}, "sites": [["In", "1a", 0, 0, 0], ["Ta", "1d", "1/3", "2/3", 0.5], ["Se", "2g", 0, 0, 0.3229]]}}, "notes_on_the_results": {"notes": ["Through its 6 Se, Ta shares edges with 6 Ta. That count leaves out In.", "Another structure of this formula, one from the Materials Project in space group P-6m2 too but with its atoms arranged differently, lies 25 meV per atom above the crystal.", "No lower state came from starting with parallel or opposed spins. The first, coarse run had moments, which died in the relaxation."]}, "run_times": {"relaxation_and_ground_state": ["r²SCAN single point, 8 runs: from 5 s (4 atoms, 147 k-points, spin-polarised) to 16 s (8 atoms, 200 k-points, spin-polarised, light settings) on 4 vCPUs (AMD EPYC), summing to 74 s.", "r²SCAN relaxation, 3 runs (4 atoms): from 16 s (484 k-points, spin-polarised, 5 steps) to 22 s (2,527 k-points, 6 steps) on 4 vCPUs (AMD EPYC), summing to 55 s.", "r²SCAN single point with band energies (4 atoms, 720 k-points, bands at 184 k-points): 12 s on 4 vCPUs (AMD EPYC).", "r²SCAN single point with density of states (4 atoms, 1,734 k-points): 12 s on 4 vCPUs (AMD EPYC).", "r²SCAN+SOC single point with density of states (4 atoms, 1,734 k-points): 14 s on 16 vCPUs (AMD EPYC).", "Together these used 14 vCPU-minutes."]}}